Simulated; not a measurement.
{"formula": "NbCoIrGa", "space_group": "I-4m2", "property": "electric field gradients and quadrupole couplings", "method": {"name": "r²SCAN", "program": "dft", "known_error": "These runs use's own PAW data, which differ from the ground state's."}, "notes": ["The gradients are for atoms at rest. Vzz is the tensor's principal value of largest size. A coupling is the size of eQVzz/h, for the isotope's tabulated quadrupole moment Q (Stone, IAEA, INDC(NDS)-0833, 2021).", "Spin–orbit coupling is left out, which can move the gradients at and beside Ir. In our tests it moved some heavy elements' by next to nothing, and Bi's in Bi₂Se₃ by over half.", "The remaining notes are on the crystal's structure and ground state.", "r²SCAN puts the magnetic metals Cr, Fe and Co too low in energy beside many of their compounds, so one that has been made can seem unstable, most of all where that element is among its competing phases."], "caution": "Some of these results are doubtful; see the notes after them.", "values": {"sites": {"Nb": {"Vzz_1e21_V_per_m2": -1.34, "asymmetry": 0.0, "isotope": "93Nb", "quadrupole_coupling_size_MHz": 10.3, "highest_NQR_line_MHz": 1.72}, "Co": {"Vzz_1e21_V_per_m2": -5.94, "asymmetry": 0.0, "isotope": "59Co", "quadrupole_coupling_size_MHz": 60.3, "highest_NQR_line_MHz": 12.9}, "Ir": {"Vzz_1e21_V_per_m2": -3.96, "asymmetry": 0.0, "Vzz_axis": "along c", "isotope": "191Ir", "quadrupole_coupling_size_MHz": 78.1, "highest_NQR_line_MHz": 39.1}, "Ga": {"Vzz_1e21_V_per_m2": 3.79, "asymmetry": 0.0, "isotope": "69Ga", "quadrupole_coupling_size_MHz": 15.7, "highest_NQR_line_MHz": 7.83}}}, "structure": {"cell": {"a": 3.934, "c": 7.225}, "sites": [["Nb", "2a", 0, 0, 0], ["Co", "2c", 0, 0.5, 0.25], ["Ir", "2d", 0, 0.5, 0.75], ["Ga", "2b", 0, 0, 0.5]], "relaxed_in": "r²SCAN", "starting_structure": "a calculated one from the Alexandria database"}, "ground_state": {"method": "r²SCAN", "program": "dft", "energy_above_hull_meV_per_atom": 80, "magnetic_order": "none"}, "notes_on_the_results": {"notes": ["By Löwdin's projections in the DFT code, Ir's d orbitals hold 7.97 electrons, and dxy + dx²−y² − (dxz + dyz)/2 − dz² is −0.03, with z along the axis of Vzz. These counts move charge from anions to cations, so they compare only between sites with like neighbours, and to about 0.03 electron. A positive imbalance makes Vzz more positive, but uneven p orbitals, which aren't counted, often outweigh it.", "The gradient at Ir is less sure than the known error says.", "At Nb, Co and Ga, a coarser mesh of k-points may change the gradient by up to a quarter, or by 0.04 × 10²¹ V/m² where it is small."]}, "run_times": {"this_property": ["r²SCAN single point with electric field gradients (4 atoms, 18,000 k-points): 72 s on 4 vCPUs (Intel Xeon).", "r²SCAN single point with electric field gradients on a coarser k-mesh as a check (4 atoms, 7,776 k-points): 73 s on 4 vCPUs (Intel Xeon).", "r²SCAN single point (4 atoms, 3,888 k-points): 44 s on 4 vCPUs (AMD EPYC).", "Together these used 13 vCPU-minutes."]}}